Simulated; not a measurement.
{"material": "amorphous Al₀.₇B₀.₃O₁.₅ on GaN", "family": "amorphous insulators on GaN and silicon carbide", "design": {"channel": "GaN", "host": "Al", "guest": "B", "share": 0.3, "nitrogen": 0}, "what": "one cell of amorphous Al₀.₇B₀.₃O₁.₅", "formula": "Al35B15O75", "method": "Quenched from the melt with the learned potential PET-MAD, which also gave the vibrations, and relaxed with its cell in r²SCAN (our DFT code). The gap with vibrations is from one snapshot, so its difference from the gap at rest is noisy. A gap is at Γ. It passes over one filled level for every 20 anions, and up to as many empty ones that are spread over fewer than ten atoms. The optical permittivity is from r²SCAN in VASP.", "check_against_measurements": {"summary": "Barriers for holes were compared with 18 photoemission values from three groups, mostly of simple oxides on GaN. A change of insulator within one group's values was 0.63 eV off, against 1.03 eV for predicting no change, but among the metal oxides alone it was hardly better than predicting no change. Barriers for electrons failed the same check (1.6 eV off, no better than no change), and oxynitrides, the interface's own dipole and the other properties are unchecked.", "properties": {"barrier for holes": {"bar": "missed, with an error in a change of 0.63 eV, where 0.5 was allowed and predicting no change gives 1.03", "least_change_taken_as_resolved": "0.65 eV"}}, "failed": {"barrier for electrons": "an error in a change of 1.63 eV, against a bar of 0.50 and 1.60 for predicting no change"}}, "known_limit": "Against 12 measured cases on GaN and SiC, ten of this method's conduction edges were within about 0.8 eV, as often high as low. MgO's was about 3 eV too low, and that of an oxide of Al and Ti 1.5 eV too high. So a change in the barrier for electrons between insulators was no better than predicting none.", "caveats": ["By our own rule, a cell is partly crystallised if its cations' strongest Bragg peak is over half a perfect crystal's. Glassy ones have 0.15 to 0.4 of it, and some lie between.", "The hybrid's gaps of these glasses can miss those of real films by about 2 eV either way. Silica's is 9.9 eV against a measured 8.9 (Afanas'ev and Stesmans, 2000), and MgO's barriers on GaN are 2.3 eV for holes and 0.1 for electrons, against a measured 1.2 and 2.8 (Supardan and colleagues, 2019)."], "quench_ps": 14.1, "partly_crystallised": false, "density_g_cm3": 2.535, "optical_permittivity_zz": 2.451, "gap_ev": {"r2scan": 4.727, "hse06": 5.857, "dielectric_dependent_pbe0": 8.177, "dielectric_dependent_pbe0_with_vibrations": 8.034}, "cations": {"Al": {"anions_around": 4.429, "median_bond_angstrom": 1.798}, "B": {"anions_around": 3.067, "median_bond_angstrom": 1.376}}, "largest_force_left_ev_angstrom": 0.018, "structure_from_learned_potential": {"lattice_angstrom": [[11.493, 0.0, 0.0], [0.0, 11.493, 0.0], [0.0, 0.0, 11.493]], "sites_fractional": [["O", 0.1871, 0.3717, 0.9229], ["O", 0.1363, 0.3733, 0.1238], ["O", 0.1693, 0.956, 0.9334], ["O", 0.7034, 0.5843, 0.0367], ["Al", 0.5236, 0.9086, 0.8053], ["O", 0.2797, 0.6013, 0.1401], ["Al", 0.5673, 0.6891, 0.7323], ["O", 0.6524, 0.021, 0.3555], ["Al", 0.632, 0.3602, 0.6709], ["O", 0.2669, 0.7655, 0.2817], ["O", 0.1345, 0.8908, 0.1464], ["O", 0.718, 0.976, 0.0574], ["Al", 0.7586, 0.7682, 0.3696], ["O", 0.8528, 0.5597, 0.84], ["Al", 0.5364, 0.9359, 0.4148], ["O", 0.4387, 0.34, 0.8687], ["Al", 0.8355, 0.4087, 0.856], ["Al", 0.1225, 0.973, 0.7905], ["Al", 0.2628, 0.138, 0.7429], ["Al", 0.2972, 0.8849, 0.3708], ["B", 0.7758, 0.5215, 0.3326], ["B", 0.16, 0.0069, 0.1917], ["B", 0.8319, 0.6066, 0.7372], ["Al", 0.1624, 0.0518, 0.4578], ["O", 0.0697, 0.0842, 0.1667], ["Al", 0.8174, 0.6707, 0.1035], ["B", 0.7357, 0.0952, 0.3278], ["O", 0.9109, 0.9122, 0.0514], ["Al", 0.2294, 0.7569, 0.1235], ["O", 0.8214, 0.3788, 0.0133], ["O", 0.6115, 0.7991, 0.3989], ["Al", 0.5044, 0.6961, 0.4535], ["O", 0.0939, 0.1223, 0.7575], ["O", 0.6022, 0.1541, 0.9159], ["B", 0.9116, 0.3118, 0.0603], ["O", 0.2375, 0.9275, 0.5072], ["Al", 0.7051, 0.124, 0.7981], ["Al", 0.9609, 0.2051, 0.7363], ["O", 0.2609, 0.9769, 0.7177], ["O", 0.6185, 0.0072, 0.7371], ["O", 0.505, 0.938, 0.1281], ["O", 0.853, 0.8433, 0.4522], ["Al", 0.8167, 0.932, 0.1719], ["Al", 0.9391, 0.8996, 0.5553], ["O", 0.0484, 0.7948, 0.5946], ["O", 0.4829, 0.0033, 0.5443], ["O", 0.769, 0.41, 0.372], ["O", 0.3802, 0.3649, 0.1878], ["O", 0.2649, 0.5101, 0.7939], ["O", 0.7315, 0.6678, 0.7073], ["O", 0.222, 0.1645, 0.5414], ["Al", 0.3602, 0.9043, 0.6031], ["B", 0.1119, 0.3471, 0.0133], ["O", 0.0008, 0.4347, 0.4846], ["O", 0.0094, 0.184, 0.3872], ["O", 0.212, 0.5066, 0.3216], ["O", 0.7613, 0.6131, 0.4131], ["O", 0.8991, 0.2681, 0.167], ["O", 0.2602, 0.2896, 0.6932], ["B", 0.4594, 0.8332, 0.0813], ["O", 0.6851, 0.3856, 0.8168], ["B", 0.0523, 0.6321, 0.9951], ["Al", 0.5106, 0.3128, 0.1448], ["B", 0.0968, 0.7028, 0.5593], ["O", 0.0168, 0.0291, 0.5128], ["B", 0.1854, 0.4831, 0.8762], ["O", 0.3423, 0.8391, 0.0507], ["O", 0.4914, 0.4146, 0.666], ["Al", 0.7093, 0.4488, 0.1049], ["O", 0.6037, 0.7914, 0.8461], ["O", 0.7366, 0.21, 0.36], ["O", 0.4245, 0.1468, 0.7207], ["O", 0.933, 0.3612, 0.7411], ["O", 0.5104, 0.1545, 0.1312], ["O", 0.2807, 0.0493, 0.1295], ["O", 0.1178, 0.7348, 0.0088], ["B", 0.7962, 0.8955, 0.9815], ["O", 0.7897, 0.5428, 0.2181], ["Al", 0.3609, 0.4001, 0.7443], ["Al", 0.726, 0.5884, 0.5692], ["Al", 0.5425, 0.1002, 0.6411], ["Al", 0.2546, 0.4465, 0.1792], ["O", 0.5482, 0.5869, 0.8533], ["O", 0.6533, 0.3416, 0.2189], ["O", 0.1908, 0.9994, 0.3157], ["Al", 0.9673, 0.1573, 0.2436], ["Al", 0.3059, 0.0014, 0.9804], ["O", 0.0955, 0.552, 0.919], ["Al", 0.3161, 0.6204, 0.2935], ["O", 0.799, 0.939, 0.868], ["O", 0.8441, 0.168, 0.8222], ["Al", 0.9059, 0.4239, 0.5985], ["O", 0.4618, 0.9882, 0.9234], ["O", 0.8353, 0.056, 0.2641], ["O", 0.9321, 0.2089, 0.5819], ["Al", 0.6243, 0.6937, 0.9626], ["B", 0.7213, 0.3182, 0.3149], ["O", 0.4477, 0.8205, 0.7033], ["Al", 0.1408, 0.4723, 0.4532], ["O", 0.1538, 0.618, 0.5219], ["O", 0.8898, 0.5812, 0.6325], ["B", 0.8891, 0.9226, 0.7934], ["O", 0.5256, 0.7408, 0.0687], ["O", 0.4156, 0.9806, 0.3293], ["B", 0.9773, 0.1477, 0.4947], ["O", 0.5738, 0.6405, 0.5784], ["Al", 0.057, 0.8814, 0.0089], ["O", 0.3054, 0.1389, 0.8997], ["O", 0.004, 0.3003, 0.9849], ["O", 0.9984, 0.8888, 0.835], ["Al", 0.4164, 0.0476, 0.1959], ["O", 0.8744, 0.9469, 0.6807], ["O", 0.4058, 0.8122, 0.4732], ["Al", 0.4509, 0.1854, 0.8695], ["Al", 0.5792, 0.0435, 0.0292], ["O", 0.649, 0.2072, 0.6637], ["O", 0.9545, 0.6228, 0.0586], ["O", 0.2382, 0.3726, 0.5082], ["B", 0.2379, 0.2787, 0.5734], ["O", 0.7401, 0.4342, 0.5903], ["O", 0.8, 0.7867, 0.223], ["O", 0.7653, 0.7772, 0.9971], ["O", 0.4485, 0.6013, 0.3559], ["O", 0.577, 0.4001, 0.0371], ["Al", 0.5579, 0.4377, 0.8907]]}, "structure_after_r2scan": {"lattice_angstrom": [[11.342, 0.265, 0.435], [0.265, 11.32, -0.038], [0.435, -0.038, 11.788]], "sites_fractional": [["O", 0.1918, 0.387, 0.9201], ["O", 0.1294, 0.4018, 0.1178], ["O", 0.1592, 0.9589, 0.9462], ["O", 0.7023, 0.5823, 0.0352], ["Al", 0.5215, 0.9033, 0.8071], ["O", 0.2892, 0.6037, 0.1495], ["Al", 0.5704, 0.6859, 0.7284], ["O", 0.6494, 0.0047, 0.334], ["Al", 0.6508, 0.3445, 0.6676], ["O", 0.2731, 0.766, 0.2932], ["O", 0.1318, 0.8961, 0.17], ["O", 0.7138, 0.9762, 0.0554], ["Al", 0.7658, 0.7682, 0.3673], ["O", 0.8359, 0.5718, 0.83], ["Al", 0.5363, 0.9308, 0.4142], ["O", 0.4406, 0.3375, 0.859], ["Al", 0.8313, 0.4186, 0.8536], ["Al", 0.1251, 0.9723, 0.8028], ["Al", 0.2677, 0.1369, 0.7615], ["Al", 0.298, 0.8834, 0.3851], ["B", 0.7663, 0.5182, 0.3249], ["B", 0.1598, 0.0139, 0.213], ["B", 0.8319, 0.6096, 0.7235], ["Al", 0.1608, 0.0592, 0.471], ["O", 0.0693, 0.0963, 0.1934], ["Al", 0.8109, 0.6678, 0.1], ["B", 0.7169, 0.0965, 0.3148], ["O", 0.9098, 0.914, 0.0494], ["Al", 0.2307, 0.7566, 0.142], ["O", 0.8217, 0.3777, 0.0047], ["O", 0.6138, 0.7901, 0.4026], ["Al", 0.5087, 0.6853, 0.4584], ["O", 0.1012, 0.1246, 0.7664], ["O", 0.6019, 0.143, 0.912], ["B", 0.9131, 0.3162, 0.0568], ["O", 0.2408, 0.9395, 0.5226], ["Al", 0.7176, 0.0988, 0.7957], ["Al", 0.9681, 0.209, 0.744], ["O", 0.2701, 0.9744, 0.7314], ["O", 0.6231, 0.9924, 0.736], ["O", 0.4985, 0.9309, 0.1254], ["O", 0.8468, 0.858, 0.4422], ["Al", 0.8024, 0.9348, 0.1695], ["Al", 0.9272, 0.913, 0.5433], ["O", 0.0378, 0.802, 0.5676], ["O", 0.4913, 0.0003, 0.5469], ["O", 0.7392, 0.4093, 0.3662], ["O", 0.3688, 0.3574, 0.1831], ["O", 0.2764, 0.5086, 0.7774], ["O", 0.7334, 0.6728, 0.6854], ["O", 0.2057, 0.1894, 0.5214], ["Al", 0.3653, 0.9026, 0.6103], ["B", 0.1154, 0.363, 0.0123], ["O", 0.0284, 0.4215, 0.4907], ["O", 0.9374, 0.2058, 0.3925], ["O", 0.2215, 0.5067, 0.3271], ["O", 0.7747, 0.6086, 0.407], ["O", 0.8901, 0.2809, 0.1638], ["O", 0.2688, 0.2771, 0.6897], ["B", 0.4535, 0.8288, 0.0785], ["O", 0.6898, 0.3795, 0.8102], ["B", 0.057, 0.637, 0.9986], ["Al", 0.5056, 0.3086, 0.138], ["B", 0.0951, 0.7057, 0.551], ["O", 0.0049, 0.0467, 0.5054], ["B", 0.1958, 0.4948, 0.8657], ["O", 0.3349, 0.8395, 0.0549], ["O", 0.5074, 0.3931, 0.6515], ["Al", 0.7009, 0.4462, 0.1006], ["O", 0.6075, 0.7857, 0.8437], ["O", 0.6898, 0.209, 0.3534], ["O", 0.4317, 0.1356, 0.7314], ["O", 0.9458, 0.3666, 0.752], ["O", 0.5071, 0.1489, 0.132], ["O", 0.2775, 0.0503, 0.1424], ["O", 0.1146, 0.7344, 0.0415], ["B", 0.7975, 0.8949, 0.9792], ["O", 0.7787, 0.5386, 0.2123], ["Al", 0.3722, 0.39, 0.7283], ["Al", 0.7354, 0.5762, 0.5606], ["Al", 0.5547, 0.09, 0.6438], ["Al", 0.2483, 0.4532, 0.1816], ["O", 0.5531, 0.5821, 0.8487], ["O", 0.6367, 0.3461, 0.2122], ["O", 0.1903, 0.0017, 0.3316], ["Al", 0.9465, 0.1705, 0.249], ["Al", 0.2981, 0.0026, 0.9926], ["O", 0.114, 0.5826, 0.9053], ["Al", 0.329, 0.6164, 0.2964], ["O", 0.8027, 0.9408, 0.8673], ["O", 0.8476, 0.1614, 0.8205], ["Al", 0.9243, 0.4072, 0.6017], ["O", 0.4572, 0.9837, 0.9285], ["O", 0.8228, 0.0679, 0.2478], ["O", 0.9376, 0.2295, 0.594], ["Al", 0.6288, 0.6876, 0.9538], ["B", 0.6914, 0.3205, 0.31], ["O", 0.4555, 0.8153, 0.7048], ["Al", 0.1645, 0.4727, 0.464], ["O", 0.1667, 0.62, 0.5283], ["O", 0.9013, 0.5718, 0.6273], ["B", 0.8927, 0.923, 0.7814], ["O", 0.5199, 0.732, 0.0609], ["O", 0.4159, 0.9771, 0.335], ["B", 0.9544, 0.1665, 0.4956], ["O", 0.5762, 0.6255, 0.5765], ["Al", 0.0618, 0.8858, 0.042], ["O", 0.3015, 0.1417, 0.9116], ["O", 0.0166, 0.3018, 0.9897], ["O", 0.0039, 0.8863, 0.8058], ["Al", 0.4132, 0.0439, 0.2036], ["O", 0.8627, 0.9526, 0.676], ["O", 0.4042, 0.8066, 0.4819], ["Al", 0.4526, 0.181, 0.8722], ["Al", 0.5733, 0.0378, 0.0259], ["O", 0.6668, 0.1886, 0.6628], ["O", 0.9517, 0.6138, 0.0494], ["O", 0.2726, 0.3883, 0.527], ["B", 0.2468, 0.2844, 0.5736], ["O", 0.7601, 0.422, 0.588], ["O", 0.7983, 0.7857, 0.2188], ["O", 0.7678, 0.7763, 0.9942], ["O", 0.4592, 0.5968, 0.357], ["O", 0.5736, 0.3957, 0.0299], ["Al", 0.5557, 0.432, 0.8868]]}, "run_times": ["r²SCAN and HSE06 on the channel's crystal in our DFT code (4 atoms): 11 s on 16 vCPUs (Intel Xeon).", "melt, quench and vibrations of the glass with PET-MAD, 6 runs (125 atoms): 1,975 to 2,068 s each on 4 vCPUs (AMD EPYC).", "r²SCAN relaxation of the glass in our DFT code, 6 runs (125 atoms): 173 to 475 s each on 16 vCPUs (AMD EPYC, Intel Xeon).", "levels of the glass in our DFT code, once with HSE06 and twice with dielectric-dependent PBE0, 6 runs (125 atoms): 209 to 806 s each on 16 vCPUs (AMD EPYC).", "melt and quench of the insulator on the channel with PET-MAD, 10 runs (312 atoms): 1,537 to 1,995 s each on 16 vCPUs (AMD EPYC).", "r²SCAN relaxation of the stack in our DFT code, 10 runs (402 atoms): 448 to 1,365 s each on 16 vCPUs (AMD EPYC, Intel Xeon)."]}